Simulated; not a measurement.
{"series": "Crystals of Zr with 1 ligand bound by 4 C and 1 N, 1 ligand bound by 7 C", "what_changes": "the ligands, or the crystal's form", "about": "These values are gathered from the members' own records, and the series may have further members that aren't given here. A pair of members is compared in the methods that have both. The methods disagree on it if two put it in opposite orders, each by more than any stated margin, and it's otherwise too close to tell if one is within that margin. Signs are counted likewise. A percentage is null where the mean size is within the margin. Agreement between methods doesn't show that they're right.", "quantities": [{"quantity": "the static energy of sublimation, in kJ/mol", "methods_and_checks": ["Plane-wave PAW DFT in VASP 6.6.1, at 520 eV, without spin–orbit coupling. rev-vdW-DF2 relaxed the crystal, with its cell and in its starting symmetry unless a mode at Γ proved clearly unstable, and the free molecule. r²SCAN-D4, r²SCAN+rVV10 and, in all but the dearest crystals, PBE0-D4 are single points on those structures. The compound is taken to stay this crystal and to evaporate whole: melting, other crystal forms, the loss of a ligand and decomposition weren't calculated, so a value doesn't show that it can be sublimed. In a check against measurements, rev-vdW-DF2 met our marks for enthalpies and temperatures, but missed our mark for changes between like compounds. They're mostly halides, carbonyls, cyclopentadienyls and β-diketonates, with no amide or alkoxide. Some vibrations, single points and gases' shapes were redone after its first scores. On 69 measured crystals the enthalpy's mean error was 13% in rev-vdW-DF2, 13% in r²SCAN-D4, 19% in r²SCAN+rVV10 and 11% in PBE0-D4, with biases of +8%, +3%, +17% and +3%. Part of that is the measurements', as two of one compound differ by 13% on average, in the 39 that have several. In rev-vdW-DF2 the change between 92 like pairs was off by 14 kJ/mol (81% of its mean size), with the right sign in 40 of the 53 changes of 10 kJ/mol or more. On 29, the kelvins at which a measured pressure is reached were off by 8%, 12%, 8% and 12%, in that order of methods, and the pressures by a mean 1.0, 1.6, 1.0 and 1.7 powers of ten. For the 16 metal-organics, hypothetical packings included, log10 of the calculated pressure over the measured one averaged +1.2, +1.9, +0.1 and +2.4, and 9 M(acac)3's entropies of sublimation were 12 to 20% too high, which r²SCAN+rVV10's high enthalpies offset. Hypothetical packings were off by 24% in 25 enthalpies and 15% in 6 temperatures, in rev-vdW-DF2. The worst temperature, ZrBr4's, was off by -44%."], "members": [{"member": "Zr(C12H20N)(C7H7) (C12H20N is CC(C)(C)c1ccc(C(C)(C)C)[n-]1; C7H7 is C1=CC=C[CH-]C=C1) in P2_1/c, COD 7022359", "rev-vdW-DF2": 123.0, "r²SCAN-D4": 105.5, "r²SCAN+rVV10": 127.0, "PBE0-D4": 100.4}, {"member": "Zr(C14H24N)(C7H7) (C14H24N is Cc1c(C(C)(C)C)[n-]c(C(C)(C)C)c1C; C7H7 is C1=CC=C[CH-]C=C1) in P2_12_12_1, COD 7022360", "rev-vdW-DF2": 128.2, "r²SCAN-D4": 109.4, "r²SCAN+rVV10": 132.1, "PBE0-D4": 102.5}], "agreement": {"margin": 2.0, "all methods": {"on_each_member's_sign": {"agree": 2, "disagree": 0}, "on_each_pair's_order": {"agree": 1, "disagree": 0}}, "r²SCAN-D4 against rev-vdW-DF2": {"on_each_member's_sign": {"agree": 2, "disagree": 0}, "on_each_pair's_order": {"agree": 1, "disagree": 0}, "mean_difference": -18.1, "mean_absolute_difference_as_percent_of_the_mean_size": 14.5, "mean_absolute_difference_in_changes_between_members_as_percent_of_their_mean_size": 25.0}, "r²SCAN+rVV10 against rev-vdW-DF2": {"on_each_member's_sign": {"agree": 2, "disagree": 0}, "on_each_pair's_order": {"agree": 1, "disagree": 0}, "mean_difference": 3.95, "mean_absolute_difference_as_percent_of_the_mean_size": 3.1, "mean_absolute_difference_in_changes_between_members_as_percent_of_their_mean_size": 1.9}, "PBE0-D4 against rev-vdW-DF2": {"on_each_member's_sign": {"agree": 2, "disagree": 0}, "on_each_pair's_order": {"agree": 1, "disagree": 0}, "mean_difference": -24.1, "mean_absolute_difference_as_percent_of_the_mean_size": 19.2, "mean_absolute_difference_in_changes_between_members_as_percent_of_their_mean_size": 59.6}}}]}